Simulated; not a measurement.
{"film": "amorphous In–Ga–Zn oxide (In:Ga:Zn = 2:3:1)", "defect": "none", "method": "Plane-wave PAW DFT in VASP 6.6.1, with the potentials In_d, Ga_d_GW, Zn, O and H, at 450 eV, in a periodic amorphous cell of about 72 metal atoms, made self-consistent at the one k-point (¼, ¼, ¼). Each run begins with a rough one in PBEsol, which in a charged cell gives a BRMIX warning, as it starts from neutral atoms. Every run is a single point at a structure that r²SCAN relaxed in our DFT code, in a cell that a learned potential had quenched. The O K edge is the absorption of X-rays by one O's 1s electron, in the dipole approximation, as the mean of three polarisations. The cell is made self-consistent, without spin, with a whole 1s electron or half of one taken from that O and from the cell, in the meta-GGA r²SCAN or LAK. With that density held, the empty levels are found at four special k-points. A line's energy is its level, plus the cost in total energy of the whole hole in the same functional, plus one constant for each method, which puts crystalline ZnO's highest peak at 537.6 eV, the median of seven published spectra, which span 1.1 eV. Lines are Gaussians, 1 eV wide at half height, and there are no vibrations or excitations of a second electron. Everything is for 528 to 548 eV. The edge is where the cross-section first reaches 0.25 Mb, the mean energy is weighted by it, and a peak is a maximum that stands out by 3% of the highest. An initial-state shift is the depth of r²SCAN's 1s level with no hole, less the mean in the perfect cell. The O were drawn at random. In, Ga and Zn count as bonded to O within 2.65, 2.35 and 2.5 Å, and to H within 2.45, 2.2 and 2.25, and H to O within 1.3.", "film's_making": "The film is modelled by 8 cubic, periodic and stoichiometric cells of 174 atoms, with no surface and no hydrogen of their own. A learned potential cooled each from a melt, at 10 K/ps from 1,900 to 700 K, at no pressure. r²SCAN relaxed the cells to zero pressure, though a cube keeps a shear stress of about 1 GPa, and aged them: it put a vacancy (neutral, and +2) or a proton at each O, or a hydride beside each metal atom, relaxed, undid that and relaxed again, and kept any form that was over 0.04 eV lower with no O–O or metal–metal bond. A wider search can still find lower ones. A sputtered or ALD film isn't made so, and its structure may differ.", "known_errors": "At three sites in r²SCAN with a whole hole, a 3×3×3 mesh in place of the four k-points changed the cross-section by 1% on average, and moved the edge and peaks by at most 0.1 eV, though a faint peak can come or go. No larger cell was tried, and no second code has repeated a spectrum.", "lab_check": "Six measured peaks of crystalline β-Ga₂O₃, In₂O₃ and Mg(OH)₂ were compared with our nearest ones. On the scale that we had fixed beforehand, from the highest peaks of ZnO and MgO, r²SCAN's with a whole hole were 1.0 eV off on average, or 30% of the peaks' spacing, which misses our bar of 15%. That matched different peaks of MgO, so after seeing the spectra we set the scale here on ZnO alone. On it the miss is 0.5 eV (15%) with a whole hole in either functional, which is no fresh test. Half a hole does as well on the oxides, but gives no separate first peak in the hydroxide. The heights weren't checked, and we found no measured spectrum of a film like these or of a defect.", "summary_of": "O K edges", "density_g/cm³": 5.81, "cells": 8, "the edge of an O drawn at random, in eV": {"values": 64, "mean": {"r²SCAN, whole hole": 532.24, "r²SCAN, half a hole": 532.25, "LAK, whole hole": 532.2}, "standard_deviation": {"r²SCAN, whole hole": 0.51, "r²SCAN, half a hole": 0.57, "LAK, whole hole": 0.51}, "least": {"r²SCAN, whole hole": 530.45, "r²SCAN, half a hole": 530.44, "LAK, whole hole": 530.43}, "most": {"r²SCAN, whole hole": 533.42, "r²SCAN, half a hole": 533.61, "LAK, whole hole": 533.35}, "mean_by_the_atom's_neighbours,_or_for_a_hydroxyl's_H_by_its_O's": {"Ga2Zn (7 values)": {"r²SCAN, whole hole": 532.46, "r²SCAN, half a hole": 532.59, "LAK, whole hole": 532.42}, "Ga2Zn2 (3 values)": {"r²SCAN, whole hole": 532.76, "r²SCAN, half a hole": 532.85, "LAK, whole hole": 532.67}, "Ga3 (4 values)": {"r²SCAN, whole hole": 533.11, "r²SCAN, half a hole": 533.27, "LAK, whole hole": 533.07}, "In2Ga (9 values)": {"r²SCAN, whole hole": 531.9, "r²SCAN, half a hole": 531.88, "LAK, whole hole": 531.86}, "In2Ga2 (3 values)": {"r²SCAN, whole hole": 532.35, "r²SCAN, half a hole": 532.26, "LAK, whole hole": 532.27}, "In2GaZn (6 values)": {"r²SCAN, whole hole": 531.99, "r²SCAN, half a hole": 531.9, "LAK, whole hole": 531.93}, "InGa2 (13 values)": {"r²SCAN, whole hole": 532.33, "r²SCAN, half a hole": 532.32, "LAK, whole hole": 532.3}, "InGa2Zn (4 values)": {"r²SCAN, whole hole": 532.61, "r²SCAN, half a hole": 532.72, "LAK, whole hole": 532.57}, "InGaZn (3 values)": {"r²SCAN, whole hole": 532.18, "r²SCAN, half a hole": 532.13, "LAK, whole hole": 532.14}}}, "the mean energy of an O drawn at random, in eV": {"values": 64, "mean": {"r²SCAN, whole hole": 538.57, "r²SCAN, half a hole": 538.9, "LAK, whole hole": 538.54}, "standard_deviation": {"r²SCAN, whole hole": 0.21, "r²SCAN, half a hole": 0.27, "LAK, whole hole": 0.21}, "least": {"r²SCAN, whole hole": 538.12, "r²SCAN, half a hole": 538.4, "LAK, whole hole": 538.1}, "most": {"r²SCAN, whole hole": 539.11, "r²SCAN, half a hole": 539.53, "LAK, whole hole": 539.07}, "mean_by_the_atom's_neighbours,_or_for_a_hydroxyl's_H_by_its_O's": {"Ga2Zn (7 values)": {"r²SCAN, whole hole": 538.69, "r²SCAN, half a hole": 539.12, "LAK, whole hole": 538.66}, "Ga2Zn2 (3 values)": {"r²SCAN, whole hole": 538.88, "r²SCAN, half a hole": 539.29, "LAK, whole hole": 538.84}, "Ga3 (4 values)": {"r²SCAN, whole hole": 538.81, "r²SCAN, half a hole": 539.31, "LAK, whole hole": 538.79}, "In2Ga (9 values)": {"r²SCAN, whole hole": 538.51, "r²SCAN, half a hole": 538.8, "LAK, whole hole": 538.48}, "In2Ga2 (3 values)": {"r²SCAN, whole hole": 538.63, "r²SCAN, half a hole": 538.88, "LAK, whole hole": 538.61}, "In2GaZn (6 values)": {"r²SCAN, whole hole": 538.42, "r²SCAN, half a hole": 538.72, "LAK, whole hole": 538.41}, "InGa2 (13 values)": {"r²SCAN, whole hole": 538.59, "r²SCAN, half a hole": 538.97, "LAK, whole hole": 538.57}, "InGa2Zn (4 values)": {"r²SCAN, whole hole": 538.49, "r²SCAN, half a hole": 538.86, "LAK, whole hole": 538.47}, "InGaZn (3 values)": {"r²SCAN, whole hole": 538.43, "r²SCAN, half a hole": 538.73, "LAK, whole hole": 538.39}}}, "film's_spectrum,_as_the_mean_of_64_O": {"cross-section_in_Mb_at_every_0.5_eV_from_528_eV": {"r²SCAN, whole hole": "0.00 0.00 0.00 0.00 0.00 0.01 0.04 0.10 0.21 0.40 0.63 0.82 0.92 0.93 0.91 0.85 0.80 0.80 0.81 0.81 0.78 0.74 0.70 0.65 0.61 0.57 0.52 0.47 0.43 0.40 0.37 0.35 0.34 0.34 0.33 0.33 0.33 0.33 0.33 0.34 0.35", "r²SCAN, half a hole": "0.00 0.00 0.00 0.00 0.01 0.03 0.06 0.13 0.23 0.38 0.55 0.71 0.82 0.89 0.91 0.90 0.89 0.91 0.95 0.97 0.96 0.93 0.89 0.85 0.81 0.76 0.69 0.62 0.56 0.51 0.46 0.44 0.42 0.41 0.40 0.39 0.38 0.38 0.38 0.39 0.39", "LAK, whole hole": "0.00 0.00 0.00 0.00 0.00 0.01 0.04 0.11 0.23 0.41 0.63 0.82 0.91 0.92 0.89 0.83 0.78 0.78 0.78 0.77 0.74 0.70 0.66 0.62 0.58 0.54 0.50 0.45 0.42 0.39 0.36 0.34 0.33 0.33 0.33 0.32 0.32 0.32 0.33 0.34 0.34"}, "peaks_in_eV_(and_Mb)": {"r²SCAN, whole hole": "534.3 (0.94)", "r²SCAN, half a hole": "537.5 (0.97)", "LAK, whole hole": "534.3 (0.92)"}, "edge_eV": {"r²SCAN, whole hole": 532.12, "r²SCAN, half a hole": 532.07, "LAK, whole hole": 532.08}, "mean_energy_eV": {"r²SCAN, whole hole": 538.57, "r²SCAN, half a hole": 538.91, "LAK, whole hole": 538.55}}}